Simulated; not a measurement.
{"formula": "Mg2CdZnS4", "space_group": "I-42m", "property": "lattice thermal conductivity", "of": {"temperature_K": 600}, "method": {"name": "the phonons' Boltzmann equation with three-phonon, four-phonon and isotope scattering, and wave-like tunnelling between branches, on forces from r²SCAN", "program": "The DFT code, phono3py 4.13 and FourPhonon 1.3, with our own scripts for the force constants", "known_error": "In our tests near 300 K, some in PBEsol, crystals that were too anharmonic for this method or had imaginary modes came out at 0.3 to 4 times the measured value."}, "notes": ["Mg and Cd are ordered here on sites with like surroundings, over which a real sample may mix them at random. The conductivity is the ordered model's. Scattering by disorder is left out, so the disordered alloy's may be several times lower, above all where it mixes unlike masses.", "Wavevectors q are in the reciprocal axes of the conventional cell.", "The remaining notes are on the crystal's structure and ground state.", "The gap in r²SCAN is typically 20 to 30% too narrow, by our tests."], "caution": "Some of these results are doubtful; see the notes after them.", "values": {"conductivity_W_per_m_K": null}, "structure": {"cell": {"a": 5.669, "c": 11.184}, "sites": [["Mg", "4d", 0, 0.5, 0.25], ["Cd", "2a", 0, 0, 0], ["Zn", "2b", 0, 0, 0.5], ["S", "8i", 0.2348, 0.2348, 0.3748]], "relaxed_in": "r²SCAN", "starting_structure": "a calculated one from the Alexandria database"}, "ground_state": {"method": "r²SCAN", "program": "dft", "energy_above_hull_meV_per_atom": 22, "magnetic_order": "none"}, "notes_on_the_results": {"notes": ["The conductivity isn't settled, since in displacements as large as thermal motion's at 600 K the cubic forces are 30.1% of the harmonic ones, and we trust force constants of the lattice at rest only up to 30%. Its phonons' widths are on average 2.8% of their frequencies. The fitted force constants give no imaginary phonon.", "The solution itself came to 4.47 W/(m K), as a mean over directions. That and the figures below may be far off, and count as no values. In our tests, crystals that were too anharmonic mostly came out at 0.4 to 0.9 times their measured conductivities, but CuI at 4 times. The force constants were fitted to the forces in 140 randomly displaced supercells, with Born charges found by perturbation theory with r²SCAN.", "By direction, the solution came to 4.89 W/(m K) in the plane of a and b, and 3.64 along c.", "The heat capacity is 1.79 MJ/(m³ K). In displacements as large as classical thermal motion's, the cubic forces are 30% of the harmonic ones. The strongest bonds set that figure, which says little of a loosely held atom. Over all the modes, most of which carry little heat, the phonons' widths are on average 2.8% of their frequencies. Four-phonon collisions make 19% of the scattering of those that carry the heat.", "Half of the heat is carried by phonons below 41 cm⁻¹, and nine tenths below 140, in a spectrum that reaches 403. Half is carried by free paths of over 59 nm, in modes that hold 0.59% of the heat capacity. Half is carried by phonons that are faster than 2.7 km/s, and half by those that live longer than 21 ps. These medians follow whichever modes still carry the heat, so more scattering can raise them.", "By frequency, in steps of 20 cm⁻¹ from zero, the shares of the heat are 19, 30, 22, 4, 3, 5, 6, 4 and 2%, with 4% above 180. By branch, counted from the lowest at each wavevector, the first 6 carry 28, 31, 16, 1, 1 and 1%, and the other 18 together 21%.", "These are the 8 modes with the largest shares of the heat on this mesh of 1,210 wavevectors, each with its number of equivalent wavevectors, its frequency, speed and lifetime, and their joint share: branch 2 at q = (1/11, 0, 0), ×4, 17 cm⁻¹, 3.1 km/s, 200 ps, 6.0%; branch 1 at q = (1/11, 0, 0), ×4, 14 cm⁻¹, 2.7 km/s, 190 ps, 4.3%; branch 3 at q = (1/11, 0, 0), ×4, 27 cm⁻¹, 4.8 km/s, 58 ps, 4.3%; branch 3 at q = (1/11, 0, 1/5), ×8, 42 cm⁻¹, 4.8 km/s, 25 ps, 3.3%; branch 2 at q = (1/11, 0, 1/5), ×8, 27 cm⁻¹, 3.1 km/s, 56 ps, 3.1%; branch 1 at q = (0, 0, 1/5), ×2, 18 cm⁻¹, 3.0 km/s, 190 ps, 3.0%; branch 2 at q = (0, 0, 1/5), ×2, 18 cm⁻¹, 3.0 km/s, 190 ps, 3.0%; branch 3 at q = (1/11, 1/11, 0), ×4, 39 cm⁻¹, 4.9 km/s, 31 ps, 2.0%. The modes nearest Γ also stand for the longer waves that the mesh misses, so their shares, and those of the lowest frequencies, depend on the mesh. The four-phonon rates are sampled at random, so the lifetime and share of a mode that is scattered mostly that way can be far off.", "It would be 24% higher without four-phonon scattering, 1% higher with one isotope of each element, and 1% lower by relaxation times, which treat every collision as resisting the flow. Tunnelling between modes gives 4% of it, or 0.19 W/(m K), which is left out of the shares of the heat above. Our own correction for the longest sound waves, which phono3py's mesh samples poorly, gives 15% of the conductivity. In grains of 100 nm, whose walls scatter every phonon, it is 2.65 W/(m K), or 59% as much. Of the heat in those grains, tunnelling aside, half is carried below 57 cm⁻¹ and nine tenths below 161, and the lowest three branches carry 60%. With the bulk crystal's tunnelling, the conductivity within such a grain is 3.04 W/(m K) along a, 3.04 along b and 1.85 along c. Tunnelling isn't calculated again for the mean values without four-phonon scattering, with one isotope of each element and in grains, but is held at 0.19 W/(m K).", "By the fitted force constants, the lowest optical mode at Γ is 80 cm⁻¹, moving the atoms mostly along c, with 50% of its kinetic energy on Cd, 37% on Zn and 12% on S; and the lowest mode of the waves that double the cell, at q = (1/2, 1/2, 0), is 53 cm⁻¹, moving the atoms mostly perpendicular to c, with 61% of its kinetic energy on Cd, 21% on Zn and 19% on S.", "A separate calculation of its harmonic spectrum, by frozen waves, found no imaginary mode at its own wavevectors."]}, "run_times": {"this_property": ["Drawing of randomly displaced supercells: 1 s on 4 vCPUs (Intel Xeon).", "r²SCAN single point, 54 runs: from 9 s (40 atoms, 2×2×2 k-mesh) to 16 s (40 atoms, 16 k-points) on 16 vCPUs (AMD EPYC), summing to 10 min.", "r²SCAN single point, 90 runs: from 13 s (24 atoms, 12 k-points) to 30 s (32 atoms, 12 k-points) on 4 vCPUs (AMD EPYC), summing to 31 min.", "r²SCAN DFPT permittivity and Born charges with their ground state (8 atoms, 75 k-points, further k-points of its own for the field's response): 24 s on 4 vCPUs (AMD EPYC).", "phono3py and FourPhonon, phonon Boltzmann transport with three-phonon scattering and randomly sampled four-phonon processes, after a fit of force constants to given forces (8 atoms, 1,210 three-phonon q-points): 3.0 min on 16 vCPUs (AMD EPYC).", "Together these used 5.7 vCPU-hours."]}}